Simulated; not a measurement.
{"film": "amorphous InGaZnO₄", "defect": "one H in an oxygen vacancy", "series": "Single H atoms in oxygen vacancies in amorphous InGaZnO₄, from site to site", "method": "Plane-wave PAW DFT in our DFT code, at the one k-point (¼, ¼, ¼) and at the film's own fixed lattice. r²SCAN found the structures, with the middle of a smooth cutoff at 330 eV in the searches and then at 540 eV. HSE06, DD-PBE0 and HISS are single points at those structures, at 510 eV. DD-PBE0 has 1/ε∞ = 0.276 of exact exchange, by the film's calculated ε∞, and HISS is a double range-separated hybrid. An even number of electrons was relaxed without spin, and then tested for a lower magnetic state in r²SCAN, but in the hybrids only at saddles with a narrow gap. \"HSE06, relaxed\" is no single point, but has each structure converged again in HSE06. At each charge DFT relaxed starting structures about the site, and for a full shell that stayed there a learned potential proposed more. The lowest form at the site was taken, which needn't be the lowest in the cell. Where hops were searched, it then settled, step by step, into any lower minimum that it reaches with its electrons kept, either over less than 0.2 eV or, if that minimum is no hop away, by a way no higher than its lowest hop. Values are for the settled form unless they say otherwise. Only forms with the H on metal were searched, and a hydroxyl beside trapped electrons may lie lower. Further electrons count as the defect's if a metal within 4.2 Å of the H has a good share of them, so their trap may be a new bond beside it. Some starts at −1 moved metals or an O by 1 to 3 Å to make room for one, and how fast such a form arises is unknown. The learned potential followed up only the first round of those starts, and only where that gave a new or lower form. A formation energy has the Fermi level at the conduction edge, counts O from ½O₂ and H from ½H₂ at rest, and has Kumagai and Oba's correction for a charge's images. A level (q/q′) is the Fermi level at which those charges tie. Levels are counted from the same method's conduction edge in the perfect cell, with its atoms at rest, so a negative one is in the gap and a positive one in the band. That edge is at Γ, from a 2×2×2 mesh. Electrons that spread over more than a quarter of the atoms are the band's, and give no value. Atoms' shares and charges, lengths and harmonic wavenumbers are r²SCAN's. A free energy adds the ideal gas and three modes for each atom that comes or goes, and no other change in the film's vibrations or edges. To see whether the glass itself had relaxed, each full shell's form was undone, with any missing O put back in the best of up to 25 holes. A form one hop away wasn't, and may include such a gain. It's the end of one of the lowest few hops, and others may end lower. In, Ga and Zn count as bonded to O within 2.65, 2.35 and 2.5 Å, and to H within 2.45, 2.2 and 2.25. A bond to O is broken or made if it passes that by 0.15 Å on both sides. Coordinates are in Å from the O, the vacant site, the H or the middle of two H.", "film's_making": "The film is modelled by 8 cubic, periodic and stoichiometric cells of 168 atoms, with no surface and no hydrogen of their own. A learned potential cooled each from a melt, at 10 K/ps from 1,900 to 700 K, at no pressure. r²SCAN relaxed the cells to zero pressure, though a cube keeps a shear stress of about 1 GPa, and aged them: it put a vacancy (neutral, and +2) or a proton at each O, or a hydride beside each metal atom, relaxed, undid that and relaxed again, and kept any form that was over 0.04 eV lower with no O–O or metal–metal bond. A wider search can still find lower ones. A sputtered or ALD film isn't made so, and its structure may differ.", "known_errors": "At 34 sites r²SCAN's search was repeated with twice the effort and another seed. Of their 60 forms, 49 kept their energy within 0.05 eV. Seven came out lower, by up to 0.4 eV (about 30% of r²SCAN's gap), and four higher, by up to 0.75. Forms in five compositions were relaxed again in cells eight times as large, in r²SCAN at the lower cutoff and with no new search. Some bare vacancies then gave their electrons to the band, and fell by 0.4 to 1.5 eV (30% of r²SCAN's gap or more), so the small cell can hold forms that a film wouldn't. They were all three neutral ones whose filled level lay within 0.3 eV of the conduction edge, three of 13 from there to 0.7, and seven of nine at +1 within 0.6, but none of 13 deeper forms. With electrons kept at the defect, 39 levels moved by 0.05 eV (root mean square; 4% of that gap), and 81 formation energies by 0.06, but 20 others, in which more than five atoms move over 0.5 Å, by 0.18 (15%). At the same structures, 16 r²SCAN levels differed in VASP by 0.04 eV, and 40 formation energies by 0.07 (root mean squares; 3 and 5% of the gap). From each method's conduction edge, 29 levels lay on average 0.57 eV higher in r²SCAN than in the RPA with G₀W₀'s edge, and 0.40 higher in HSE06 (19 and 14% of G₀W₀'s gap). DD-PBE0's and HISS's differed from the RPA's by 2 and 5% of it (root mean squares), though their gaps are 17% wider. Those tests were made before starts that rearrange the film were added at −1. With about twice the starts, that form's energy then stayed within 0.05 eV at 11 of 16 sites, fell at two, by up to 0.7 eV (about half of r²SCAN's gap), and rose at three, by up to 0.5. In cells eight times as large, 20 forms with two electrons trapped beside one H were relaxed again too. Five of the nine whose filled level lay over r²SCAN's conduction edge or within 0.3 eV of it gave them to the band, but none of 11 deeper ones. With their electrons kept, their levels moved by 0.05 eV (root mean square; 3% of r²SCAN's gap). ", "lab_check": "We found no measured thermodynamic level or formation energy of this defect in an amorphous film, so those and their trends with composition are unchecked. In crystalline ZnO, r²SCAN makes H on an O site a shallow donor, as is observed. Five of hydrogen's harmonic wavenumbers in crystalline ZnO and In₂O₃ were 5.3% from measured ones in r²SCAN (root mean square, with the stretches' anharmonicity taken out), which just misses our bar of 5%. This defect's two were 8% low and 5% high. HSE06's gap of amorphous InGaZnO₄ is 21% under measured ones, and DD-PBE0's and HISS's are 8 to 9% over.", "cell": {"atoms": "In24 Ga24 Zn24 O96", "side_Å": 12.85, "film's_density_g/cm³": 5.84}, "site": "cell 7, site 114 (InGa2Zn), an O that was chosen at random, apart from its cell's others", "that_O_in_the_perfect_film": {"its_metals_(and_how_many_O_each_has)": "Ga at 1.88 Å (4 O), Zn at 2.06 Å (6 O), Ga at 2.15 Å (5 O), In at 2.18 Å (5 O)", "Bader_charge_e": -1.29, "electron's_potential_energy_over_the_mean_at_O_eV": -0.35}, "cell's_gap_eV": {"r²SCAN": 1.25, "HSE06": 2.35, "DD-PBE0": 3.3, "HISS": 3.25, "HSE06, relaxed": 2.42}, "calculated_static_permittivity_in_the_correction": 13.1, "charges": [{"charge": "+1", "starting_structures": "28", "hydrogen_is": "H on metal", "hydrogen": [{"nearest_O_Å": 2.697, "its_metals": "Zn at 1.90 Å (4 O), In at 1.91 Å (4 O)", "Bader_charge_e": -0.45}], "from_the_chosen_site_Å": 0.62, "film's_change": {"furthest_move": "Ga by 1.59 Å", "move_over_0.5_Å": "1 Ga, 4 O and 2 Zn", "bonds_broken": "2 In–O and 3 Zn–O", "bonds_made": "1 In–O, 1 Ga–O and 3 Zn–O"}, "atoms_within_3.5_Å_xyz": "H 0.00 0.00 0.00; Zn 0.60 1.07 -1.44; In -0.02 -0.20 1.90; O -1.24 2.05 -1.24; Ga -2.47 0.73 -0.88; O 1.50 2.31 -0.05; O -0.52 -2.26 1.69; O -0.13 2.07 2.12; O -2.73 0.80 0.93; O 2.10 0.01 -2.25; O 2.03 -0.03 2.37; Zn -0.32 3.16 0.27; O -0.88 -0.21 -3.16; O -2.82 -1.04 -1.39; O 2.01 -2.71 -0.44", "H's_wavenumbers_cm⁻¹": [1209, 792, 641], "formation_energy_eV": {"r²SCAN": 2.58, "HSE06": 2.73, "DD-PBE0": 3.17, "HISS": 3.43, "HSE06, relaxed": 2.76}, "of_which_the_images'_correction_in_r²SCAN_eV": 0.08, "to_add_for_a_free_energy_eV": {"note": "Those two gases can't be in equilibrium together. In H₂, water sets a far lower potential for O, which wasn't calculated."}}, {"charge": "0", "starting_structures": "11, of which 8 gave electrons to the conduction band", "hydrogen_is": "H on metal", "hydrogen": [{"nearest_O_Å": 2.677, "its_metals": "In at 1.93 Å (4 O), Zn at 2.01 Å (5 O)", "Bader_charge_e": -0.49}], "trapped_electrons": {"of_the_highest_filled_level": "In with 4 O has 23% (and gains 0.37 e), In with 5 O has 8% (and gains 0.13 e)", "closest_of_those_metals": "In–In at 3.85 Å, against 3.90 in the perfect film"}, "from_the_chosen_site_Å": 0.46, "film's_change": {"furthest_move": "O by 1.96 Å", "move_over_0.5_Å": "4 O and 1 Zn", "bonds_broken": "3 In–O and 1 Zn–O", "bonds_made": "1 In–O, 1 Ga–O and 1 Zn–O"}, "trapped_electrons'_Kohn–Sham_level_eV": {"r²SCAN": 0.07, "HSE06": -0.31, "DD-PBE0": -1.11, "HISS": -0.71, "HSE06, relaxed": -0.44}, "formation_energy_eV": {"r²SCAN": 5.25, "HSE06": 5.15, "DD-PBE0": 5.21, "HISS": 5.6, "HSE06, relaxed": 5.13}}, {"charge": "−1", "starting_structures": "108, of which 62 gave electrons to the conduction band, 3 went to another place or bonding, 4 trapped their charge elsewhere in the film and 1 were passed over, as undoing such a form left the glass itself lower", "hydrogen_is": "H on metal", "hydrogen": [{"nearest_O_Å": 2.524, "its_metals": "Ga at 1.61 Å (3 O), Zn at 1.93 Å (5 O)", "Bader_charge_e": -0.45}], "trapped_electrons": {"of_the_highest_filled_level": "In with 3 O has 27% (and gains 0.85 e)"}, "from_the_chosen_site_Å": 0.5, "film's_change": {"furthest_move": "In by 1.48 Å", "move_over_0.5_Å": "1 In, 1 O and 1 Ga", "bonds_broken": "1 In–O and 1 Ga–O", "bonds_made": "1 Ga–O and 1 Zn–O"}, "H's_wavenumbers_cm⁻¹": [1697, 950, 610], "trapped_electrons'_Kohn–Sham_level_eV": {"r²SCAN": 0.22, "HSE06": -0.15, "DD-PBE0": -0.91, "HISS": -0.4, "HSE06, relaxed": -0.43}, "of_which_the_images'_correction_in_r²SCAN_eV": 0.11, "to_add_for_a_free_energy_eV": {"for its H, against 0.05 bar of H₂": {"100 °C": 0.32}, "note": "Those two gases can't be in equilibrium together. In H₂, water sets a far lower potential for O, which wasn't calculated."}}], "stable_charge_at_the_conduction_edge,_before_any_hop": {"r²SCAN": "+1", "HSE06": "+1", "DD-PBE0": "+1", "HISS": "+1", "HSE06, relaxed": "+1"}, "those_methods_agree_on_it": true, "notes": ["At charge +1, the film doesn't go back once the defect is undone, but in r²SCAN stays 0.09 eV over where it began.", "At charge 0, in r²SCAN, HSE06 and relaxed HSE06, the highest filled level lies over the conduction edge or within 0.6 eV of it, so in a larger cell the band may take its electrons.", "At charge −1, in r²SCAN and HSE06, the highest filled level lies over the conduction edge or within 0.3 eV of it, so in a larger cell the band may take its electrons."], "note_on_the_runs": "A run of rough relaxations has up to four, with the time of all and the steps of the longest.", "run_times": ["rough r²SCAN relaxations of a search, in our DFT code, 26 runs (168 atoms): 43 to 626 s each on 8 vCPUs (AMD EPYC).", "relaxations with a learned potential, and not DFT, 2 runs (168 atoms): 7 to 8 s each on one shared H100.", "rough r²SCAN relaxations of a search, in our DFT code, 62 runs (168 atoms): 85 to 1,882 s each on 4 vCPUs (AMD EPYC, AMD EPYC 9755, Intel Xeon).", "r²SCAN relaxation and single point, in our DFT code, 5 runs (168 atoms): 164 to 423 s each on 8 vCPUs (AMD EPYC, AMD EPYC 9755).", "single points in HSE06, DD-PBE0, HISS, with the search for lower states, in our DFT code, 3 runs (168 atoms): 43 to 167 s each on one H100.", "HSE06 relaxation and single point, in our DFT code, 3 runs (168 atoms): 25 to 76 s each on one H100.", "single points in HSE06, DD-PBE0, HISS, with the search for lower states, in our DFT code, 2 runs (168 atoms): 38 to 54 s each on one H200.", "HSE06 relaxation and single point, in our DFT code, 2 runs (168 atoms): 26 s each on one H200.", "r²SCAN force constants by finite differences, in our DFT code, 3 runs (168 atoms): 237 to 302 s each on 8 vCPUs (AMD EPYC, AMD EPYC 9755).", "the molecule O₂ in each method, in our DFT code (2 atoms): 231 s on 8 vCPUs (AMD EPYC).", "the molecule H₂ in each method, in our DFT code (2 atoms): 114 s on 8 vCPUs (AMD EPYC).", "r²SCAN relaxation and single point, in our DFT code (168 atoms): 13 s on one H200.", "single points in r²SCAN, HSE06, DD-PBE0, HISS, with the search for lower states, in our DFT code (168 atoms): 134 s on one H200.", "single points in HSE06, with the search for lower states, in our DFT code (168 atoms): 43 s on one H200."]}